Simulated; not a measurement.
{"formula": "GeO2", "space_group": "Cc", "property": "elastic stiffness", "method": {"name": "r²SCAN, from the stresses under strains of about 1% with the atoms relaxed, at 0 K", "program": "dft", "known_error": "In our tests of r²SCAN on semiconductors and insulators without moments, the bulk modulus was typically 6% from the measured one (167 crystals), and the shear modulus 4%, mostly too high (57)."}, "notes": ["The constants are the independent ones, in Voigt's notation, with x along a and y in the plane of a and b.", "The remaining notes are on the crystal's structure and ground state.", "The gap in r²SCAN is typically 20 to 30% too narrow, by our tests."], "structure": {"cell": {"a": 5.12, "b": 8.881, "c": 8.526, "beta": 91.7}, "sites": [["Ge", "4a", 0, 0.1197, 0], ["Ge", "4a", 0.0051, 0.2192, 0.627], ["O", "4a", 0.3322, 0.1265, 0.0503], ["O", "4a", 0.3347, 0.2683, 0.6339], ["O", "4a", 0.404, 0.3148, 0.3158], ["O", "4a", 0.4158, 0.43, 0.0037]], "relaxed_in": "r²SCAN", "starting_structure": "a calculated one from the Alexandria database"}, "values": {"bulk_modulus_GPa": null, "shear_modulus_GPa": null, "young_modulus_GPa": null, "poisson_ratio": null, "elastically_stable": false, "elastic_constants_GPa": {"C11": 59.0, "C12": 14.4, "C13": 14.6, "C22": 48.0, "C23": 7.1, "C33": 53.5, "C44": 4.7, "C55": 21.3, "C66": 4.2, "C15": -0.3, "C25": -8.5, "C35": -0.8, "C46": -8.8}, "density_g_per_cm3": 3.59}, "measured": ["Measured on GeO2 (phase not stated): density 4.25 g/cm³.", "Measured on GeO2 (rutile, P42/mnm): density 6.286 g/cm³ (293 K, X-ray).", "Measured on GeO2 (tetragonal, P42/mnm): density 6.24 g/cm³."], "ground_state": {"method": "r²SCAN", "program": "dft", "energy_above_hull_meV_per_atom": 90, "magnetic_order": "none"}, "notes_on_the_results": {"notes": ["The crystal is mechanically unstable, and has no moduli: a strain in the proportions ε₄ = ε₆ = 1 lowers its energy.", "The remaining notes are on the crystal's structure and ground state.", "The crystal lies 90 meV per atom above another structure of this formula, one from the Materials Project in space group P4_2/mnm."]}, "run_times": {"this_property": ["r²SCAN relaxation in a fixed cell for the elastic constants, 9 runs (12 atoms, 96 k-points): from 8 s (3 steps) to 29 s (7 steps) on 16 vCPUs, summing to 2.7 min."]}}